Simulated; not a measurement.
{"formula": "CaCuScTe3", "space_group": "Pnma", "property": "band gap", "method": {"name": "HSE06, without phonons or spin–orbit coupling, but for the values that name the coupling", "program": "dft", "known_error": "In our tests on 80 compounds of Cu or Ag, HSE06 missed the measured gap by 0.35 eV on average, and was usually too narrow."}, "notes": ["The change that spin–orbit coupling makes to the gap is from HSE06 made self-consistent with it."], "caution": "The crystal's structure or ground state is in some doubt; see the notes after the results.", "structure": {"cell": {"a": 13.859, "b": 4.132, "c": 11.193}, "sites": [["Ca", "4c", 0.2145, 0.25, 0.0517], ["Cu", "4c", 0.4939, 0.25, 0.5789], ["Sc", "4c", 0.0086, 0.25, 0.329], ["Te", "4c", 0.1117, 0.25, 0.56], ["Te", "4c", 0.3595, 0.25, 0.7486], ["Te", "4c", 0.3891, 0.25, 0.3803]], "relaxed_in": "r²SCAN+rVV10", "starting_structure": "a calculated one from the Open Quantum Materials Database"}, "values": {"band_gap_eV": 0.99, "gap_type": "direct", "valence_top_at": "Γ", "conduction_bottom_at": "Γ", "least_direct_gap_eV": 0.99, "band_gap_with_spin_orbit_eV": 0.8, "least_direct_gap_with_spin_orbit_eV": 0.8}, "ground_state": {"method": "r²SCAN+rVV10", "program": "dft", "energy_above_hull_meV_per_atom": 5, "band_gap_eV": 0.5, "band_gap_with_spin_orbit_eV": 0.38, "magnetic_order": "none"}, "notes_on_the_results": {"notes": ["The coupling changes the ground state's gap by at most a third, and on average narrows its direct gaps by under a third of the least one, so the bands are taken not to be inverted by it.", "The remaining notes are on the crystal's structure and ground state.", "The ground state's band edges weren't searched for again with spin–orbit coupling, so its gap with that may be too wide."]}, "run_times": {"this_property": ["HSE06 single point with band energies, 2 runs (24 atoms, 24 k-points, bands at 3 k-points): 45 to 56 s each on 32 vCPUs (Intel Xeon).", "HSE06 single point with band energies (24 atoms, 6 k-points, bands at 4 k-points): 32 s on 16 vCPUs (Intel Xeon).", "HSE06 single point, 2 runs (24 atoms, 24 k-points): 45 s to 1.7 min each on 32 vCPUs (Intel Xeon).", "HSE06 single point (24 atoms, 6 k-points): 12 s on 16 vCPUs (AMD EPYC).", "HSE06+SOC single point (24 atoms, 24 k-points): 11 min on 32 vCPUs (Intel Xeon).", "Together these used 8.1 vCPU-hours."]}}